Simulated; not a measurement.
{"formula": "BaWF7", "space_group": "P2_1/m", "property": "a calculation that gave no result", "of": {"calculation": "magnetocrystalline anisotropy", "settings": {"functional": "r2SCAN", "self-consistent": false}}, "method": {"name": "magnetocrystalline anisotropy, for the crystal as relaxed in r²SCAN+U (U = 3 eV on W)", "program": "dft"}, "notes": ["The remaining notes are on the crystal's structure and ground state.", "The gap in r²SCAN+U may be too narrow, but a U on Mo or W can also open a gap in a crystal that is really a metal.", "The magnetic orders were compared without spin–orbit coupling, which is strong on W, and can change which is lowest.", "r²SCAN+U can choose the wrong magnetic order, or give one to a crystal that really has none.", "A U can give moments to a compound with one d electron that really has none, as it does the metal SrVO₃, and VO₂, whose ions really pair."], "caution": "The crystal's structure or ground state is in some doubt; see the notes after the results.", "structure": {"cell": {"a": 5.029, "b": 7.491, "c": 6.912, "beta": 94.13}, "sites": [["Ba", "2e", 0.0339, 0.25, 0.2986], ["W", "2e", 0.4561, 0.25, 0.7751], ["F", "2e", 0.1499, 0.25, 0.9326], ["F", "2e", 0.5799, 0.25, 0.5104], ["F", "2e", 0.6128, 0.25, 0.0441], ["F", "4f", 0.2013, 0.0799, 0.6434], ["F", "4f", 0.321, 0.5421, 0.2064]], "relaxed_in": "r²SCAN+U (U = 3 eV on W)", "starting_structure": "a guess, made by putting other elements into another crystal's structure, and relaxing or resizing it with learned potentials"}, "ground_state": {"method": "r²SCAN+U", "program": "dft", "energy_above_hull_meV_per_atom": 0, "magnetic_order": "ferromagnetic", "kind_of_order_is_decided_in_this_method": false}, "notes_on_the_results": {"notes": ["The anisotropy is not settled, since second variation couldn't be solved, and self-consistent runs alone aren't made for an order of so low a symmetry. The finest k-mesh has 60 points, with a smearing of 0.05 eV.", "The remaining notes are on the crystal's structure and ground state.", "Learned potentials relaxed some other structures of this formula and put them higher, and DFT didn't calculate them, so one may still be lower.", "The magnetic order is undecided, since the lowest states are too close to rank with confidence.", "The gap depends on the order: in r²SCAN+U and on the same k-points, another state, with opposed spins and no net moment, has a gap that is 0.07 eV wider."]}, "run_times": {"this_calculation": ["r²SCAN single point with force-theorem magnetic anisotropy, stopped by an error (18 atoms, 45 k-points, spin-polarised): 31 s on 16 vCPUs (AMD EPYC).", "r²SCAN single point (18 atoms, 45 k-points, spin-polarised): 34 s on 4 vCPUs (AMD EPYC).", "r²SCAN single point (18 atoms, 60 k-points, spin-polarised): 15 s on 16 vCPUs (AMD EPYC).", "pymatgen, Ewald sums of magnetic dipoles: 2 s on 4 vCPUs (AMD EPYC).", "Together these used 15 vCPU-minutes."]}}